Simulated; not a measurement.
{"formula": "La2BiAs3", "space_group": "Imm2", "property": "band gap", "method": {"name": "HSE06, without phonons or spin–orbit coupling, but for the values that name the coupling", "program": "dft", "known_error": "In our tests on 27 semiconductors to which it gave under 1 eV, HSE06 missed the measured gap by 0.2 eV on average."}, "notes": ["The change that spin–orbit coupling makes to the gap is from HSE06 made self-consistent with it.", "In our tests on 16 gaps under 4 eV, HSE06 with the coupling was 0.2 eV narrower than measured on average, and it can be 1 eV narrower in an ionic crystal.", "Coordinates of k are in the reciprocal axes of the conventional cell."], "caution": "Some of these results are doubtful; see the notes after them.", "values": {"band_gap_eV": 0.3, "gap_type": "indirect", "valence_top_at": "Γ", "conduction_bottom_at": "zone-boundary point k = (0, 1, 0)", "least_direct_gap_eV": 0.36, "least_direct_gap_at": "Γ", "band_gap_with_spin_orbit_eV": 0.0}, "structure": {"cell": {"a": 4.305, "b": 18.428, "c": 4.384}, "sites": [["La", "4d", 0, 0.3345, 0], ["Bi", "2a", 0, 0, 0.0715], ["As", "2b", 0, 0.5, -0.008], ["As", "4d", 0, 0.167, 0.0064]], "relaxed_in": "r²SCAN+rVV10", "starting_structure": "a calculated one from the Alexandria database"}, "ground_state": {"method": "r²SCAN+rVV10", "program": "dft", "energy_above_hull_meV_per_atom": 41, "band_gap_eV": 0.25, "band_gap_with_spin_orbit_eV": 0.0, "magnetic_order": "none"}, "notes_on_the_results": {"notes": ["With the coupling, any gap is under 0.05 eV."]}, "run_times": {"this_property": ["HSE06 single point with band energies, 5 runs (6 atoms): from 23 s (72 k-points, bands at 4 k-points) to 41 s (144 k-points, bands at 5 k-points) on 16 vCPUs (AMD EPYC), summing to 2.5 min.", "HSE06+SOC single point with band energies (6 atoms, 72 k-points, bands at 1 k-point): 2.3 min on 16 vCPUs (AMD EPYC).", "Together these used 78 vCPU-minutes."]}}